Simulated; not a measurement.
{"formula": "VPt3", "space_group": "I4/mmm", "property": "surface energy and work function", "of": {"face": "(1 1 2)", "termination": "VPt3, with VPt3 at 2.25 Å beneath it as cut"}, "method": {"name": "r²SCAN on a slab", "program": "dft", "known_error": "In our r²SCAN tests on four faces of Fe and Ni, work functions were 0.25 to 1.0 eV too low, and Fe's mean surface energy matched measurement; other magnets' are untested."}, "notes": ["The slab was started in the crystal's magnetic order, and no other was tried at the face.", "The surface stress is rough: in our test on one face of a metal, it went from 0.8 to 1.9 N/m with the mesh and the thickness.", "The moments are sizes, for each element's outermost atoms, however deep those lie. Each is within a sphere whose radius is about 0.4 of its atom's shortest bond, so a change in that bond at the face changes the value by that alone.", "The cut breaks 22.9 Pt–Pt (2.73 to 2.76 Å) and 22.9 V–Pt (2.73 to 2.76 Å) bonds per nm², for the two new faces together.", "The slab is bare and stoichiometric. A learned potential (PET-OMat) chose its cut and starting positions, from which r²SCAN relaxed it. A reconstruction may have been missed, and no other thickness was tried.", "The values leave out spin–orbit coupling.", "The remaining notes are on the crystal's structure and ground state.", "r²SCAN can give a metal moments that are too large, or that the real one lacks, and can choose the wrong order."], "values": {"surface_energy_J_per_m2": 1.9, "work_function_eV": 5.16, "tensile_surface_stress_averaged_over_directions_N_per_m": 2.9, "outer_atoms_move_out_from_slab_middle_A": {"Pt": -0.01, "V": -0.13}, "moment_within_spheres_of_topmost_atoms_μB": {"V": 1.76}, "their_moment_within_spheres_in_the_crystal_μB": {"V": 1.37}}, "structure": {"cell": {"a": 3.861, "c": 7.91}, "sites": [["V", "2a", 0, 0, 0], ["Pt", "2b", 0, 0, 0.5], ["Pt", "4d", 0, 0.5, 0.25]], "relaxed_in": "r²SCAN", "starting_structure": "a measured one from the Crystallography Open Database", "slab": {"atoms": 24, "thickness_A": 13.5, "surface_cell": {"a": 4.81, "b": 5.46, "gamma": 90.0}}}, "ground_state": {"method": "r²SCAN", "program": "dft", "energy_above_hull_meV_per_atom": 0, "magnetic_order": "antiferromagnetic"}, "run_times": {"this_property": ["The learned potential PET-OMat, first guess at the structure, which DFT may not use (8 atoms): 8 s on 4 vCPUs (AMD EPYC).", "The learned potential PET-OMat, screening and relaxations of candidate slabs, 3 runs (at most 96 atoms): from 32 s (1 face) to 2.4 min (13 faces) on 16 vCPUs (AMD EPYC), summing to 3.5 min.", "r²SCAN relaxation in a fixed cell, 5 runs (24 atoms, spin-polarised, cell with vacuum): from 1.9 min (56 k-points, 4 steps) to 4.3 min (40 k-points, 5 steps) on 16 vCPUs, summing to 16 min.", "r²SCAN single point, 8 runs (spin-polarised): from 40 s (8 atoms, 1,700 k-points) to 3.9 min (24 atoms, 96 k-points, cell with vacuum) on 16 vCPUs (AMD EPYC), summing to 17 min.", "Together these used 9.7 vCPU-hours.", "These runs were for 5 cuts of its faces together."]}}